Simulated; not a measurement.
{"formula": "Ag3Sn2Si3P6", "space_group": "I-43m", "property": "Raman spectrum", "method": {"name": "harmonic modes at Γ, from force constants, Born charges and Raman tensors by perturbation theory in r²SCAN, with Placzek's formula for a powder's areas at 532 nm and 300 K, off resonance", "program": "The DFT code, with our own scripts for the modes, their symmetries and their areas", "known_error": "In our tests on 40 insulators, half of 110 measured Raman lines were met within 1.4%, and nine in ten within 7%."}, "notes": ["Strongest means of largest area. Widths aren't calculated, and a narrow line may stand taller.", "Only a few kinds of bond are examined in naming a mode's motion, so it may also stretch others.", "The values leave out spin–orbit coupling."], "caution": "Some of these results are doubtful; see the notes after them.", "values": {"lines_allowed_by_symmetry": 22, "strongest_line_cm-1": null, "strongest_line_percent_of_area": null, "strongest_line_efficiency_1e-9_per_cm_per_sr": null, "total_efficiency_1e-9_per_cm_per_sr": null, "lines": [{"frequency_cm-1": 58, "symmetry": "T2", "area_percent_of_strongest": null, "kinetic_energy_and_motion": "Ag 43%, Sn 39%"}, {"frequency_cm-1": 70, "symmetry": "E", "area_percent_of_strongest": null, "kinetic_energy_and_motion": "Ag 84%"}, {"frequency_cm-1": 94, "symmetry": "T2", "area_percent_of_strongest": null, "kinetic_energy_and_motion": "Ag 75%, Sn 20%"}, {"frequency_cm-1": 101, "symmetry": "E", "area_percent_of_strongest": null, "kinetic_energy_and_motion": "Sn 83%"}, {"frequency_cm-1": 104, "symmetry": "T2", "area_percent_of_strongest": null, "kinetic_energy_and_motion": "Ag 67%, Sn 24%"}, {"frequency_cm-1": 107, "symmetry": "A1", "area_percent_of_strongest": null, "kinetic_energy_and_motion": "Sn 76%, Ag 15%"}, {"frequency_cm-1": 118, "symmetry": "T2", "area_percent_of_strongest": null, "kinetic_energy_and_motion": "Ag 55%, Sn 32%"}, {"frequency_cm-1": 139, "symmetry": "T2", "area_percent_of_strongest": null, "kinetic_energy_and_motion": "P 31%, Sn 29%, Si 25%"}, {"frequency_cm-1": 141, "symmetry": "A1", "area_percent_of_strongest": null, "kinetic_energy_and_motion": "Ag 84%, Sn 15%"}, {"frequency_cm-1": 206, "symmetry": "E", "area_percent_of_strongest": null, "kinetic_energy_and_motion": "P 61%, Si 35%"}, {"frequency_cm-1": 223, "symmetry": "T2", "area_percent_of_strongest": null, "kinetic_energy_and_motion": "P 58%, Si 34%"}, {"frequency_cm-1": 226, "symmetry": "T2", "area_percent_of_strongest": null, "kinetic_energy_and_motion": "P 65%, Si 29%"}, {"frequency_cm-1": 287, "symmetry": "T2", "area_percent_of_strongest": null, "kinetic_energy_and_motion": "P 91%"}, {"frequency_cm-1": 295, "symmetry": "A1", "area_percent_of_strongest": null, "kinetic_energy_and_motion": "P 97%"}, {"frequency_cm-1": 297, "symmetry": "T2", "area_percent_of_strongest": null, "kinetic_energy_and_motion": "P 85%"}, {"frequency_cm-1": 329, "symmetry": "E", "area_percent_of_strongest": null, "kinetic_energy_and_motion": "P 92%"}, {"frequency_cm-1": 348, "symmetry": "A1", "area_percent_of_strongest": null, "kinetic_energy_and_motion": "P 93%"}, {"frequency_cm-1": 360, "symmetry": "E", "area_percent_of_strongest": null, "kinetic_energy_and_motion": "P 96%"}, {"frequency_cm-1": 446, "symmetry": "E", "area_percent_of_strongest": null, "kinetic_energy_and_motion": "Si 59%, P 41%; stretches Si–P"}, {"frequency_cm-1": 456, "symmetry": "T2", "area_percent_of_strongest": null, "kinetic_energy_and_motion": "Si 63%, P 37%; stretches Si–P"}, {"frequency_cm-1": 465, "symmetry": "T2", "area_percent_of_strongest": null, "kinetic_energy_and_motion": "Si 70%, P 30%; stretches Si–P"}, {"frequency_cm-1": 473, "symmetry": "T2", "area_percent_of_strongest": null, "kinetic_energy_and_motion": "Si 52%, P 48%; stretches Si–P"}], "optical_modes_by_where_symmetry_allows_them": {"Raman": "4A1 + 6E", "Raman and infrared": "12T2", "neither Raman nor infrared": "2A2 + 9T1"}, "mean_electronic_permittivity": 20.53}, "structure": {"cell": {"a": 10.407}, "sites": [["Ag", "12e", 0.1966, 0, 0], ["Sn", "8c", 0.2053, 0.2053, 0.2053], ["Si", "12d", 0.25, 0.5, 0], ["P", "24g", 0.1257, 0.1257, 0.6266]], "relaxed_in": "r²SCAN", "starting_structure": "a measured one from the Crystallography Open Database"}, "ground_state": {"method": "r²SCAN", "program": "dft", "energy_above_hull_meV_per_atom": 0, "magnetic_order": "none"}, "notes_on_the_results": {"notes": ["In r²SCAN the least direct gap is only 0.40 eV, under our limit of 0.7 eV, below which a response of third order depends strongly on the gap, and may not be converged. So the lines' areas are unsettled, and nothing that rests on them counts as a value.", "By the unsettled areas, the line of largest area, at 107 cm⁻¹ and of symmetry A1, has an efficiency of 372369 × 10⁻⁹ per cm and steradian, and 64% of the area of all the transverse lines. Together, they have 578183 × 10⁻⁹ per cm and steradian.", "In the vibration at 107 cm⁻¹, with the largest move of an atom taken as 0.1 Å, the first-order changes of length include +0.02 Å for Sn–P (2.62 Å long) and +0.05 Å for Ag–Ag (2.89 Å long).", "With a least direct gap of only 0.40 eV in r²SCAN, the Raman strengths are rough, and in our test a gap of 1.2 eV gave ZnO the wrong strongest line. They grow fast as a gap narrows, so any error in the gap shows in them, and a laser of 2.33 eV that is near the real gap, or above it, gives other strengths, by resonance.", "Polar modes are given at their transverse frequencies, with only the Raman area that is scattered within about 15 cm⁻¹ of those. Their longitudinal and oblique waves scatter at other frequencies, up to 479 cm⁻¹, and are left out of the lines, the total and the shares.", "A separate calculation of its harmonic spectrum, by frozen waves, found no imaginary mode at its own wavevectors.", "The remaining notes are on the crystal's structure and ground state.", "In r²SCAN, a gap as narrow as this crystal's is often half the real one, or less."]}, "run_times": {"this_property": ["r²SCAN DFPT Γ-point phonons, permittivity and Born charges with their ground state (28 atoms, 4×4×4 k-mesh, further k-points of its own for the field's response): 6.2 min on 16 vCPUs (AMD EPYC).", "r²SCAN DFPT Raman tensors and χ⁽²⁾ with their ground state (28 atoms, 3×3×3 k-mesh, 5×5×5 k-mesh for the density and further k-points of its own for the field's response): 40 min on 16 vCPUs (AMD EPYC).", "Together these used 12 vCPU-hours."]}}